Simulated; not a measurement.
{"formula": "Ca2HfIr4Ge3", "space_group": "P-4m2", "property": "Bader charges", "method": {"name": "r²SCAN, with Bader's analysis of the density", "program": "our DFT code", "known_error": "In our tests on over 100 crystals, our DFT code's and VASP's mean charges of an element differed by 0.01 e in the median, and by about 0.3 e at most, in perchlorates, where our DFT code's match a calculation with all the electrons."}, "notes": ["Sites are numbered by element in the order of the structure's list, and are given only where an element's atoms differ by 0.05 e or more.", "A Bader charge is not an oxidation state: in a salt it's usually smaller, and in an alloy it also counts how the atoms share the space.", "Our own script averages the atoms' charges, and gives any maximum of the density on a bond between two like atoms of a non-metal or metalloid to those atoms.", "Electrons between the atoms, as in an electride, count as an atom's unless the density has a maximum there.", "The values leave out spin–orbit coupling."], "values": {"mean_charges_e": {"Ca": 1.43, "Hf": 1.65, "Ir": -1.25, "Ge": 0.16}, "charges_of_unlike_sites_e": {"Ir1": -0.85, "Ir2": -0.87, "Ir3": -1.65, "Ge1": 0.04, "Ge2": 0.23}, "mean_basin_volumes_Å3": {"Ca": 13.2, "Hf": 14.1, "Ir": 24.5, "Ge": 16.2}}, "structure": {"cell": {"a": 4.149, "c": 10.852}, "sites": [["Ca", "2g", 0, 0.5, 0.2686], ["Hf", "1a", 0, 0, 0], ["Ir", "1c", 0.5, 0.5, 0.5], ["Ir", "1d", 0, 0, 0.5], ["Ir", "2g", 0, 0.5, 0.855], ["Ge", "1b", 0.5, 0.5, 0], ["Ge", "2g", 0, 0.5, 0.6242]], "relaxed_in": "r²SCAN", "starting_structure": "a calculated one from the Alexandria database"}, "ground_state": {"method": "r²SCAN", "program": "our DFT code", "energy_above_hull_meV_per_atom": 22, "magnetic_order": "none"}, "run_times": {"this_property": ["Our DFT code, r²SCAN single point with Bader charges (10 atoms, 486 k-points): 52 s on 4 vCPUs (AMD EPYC)."]}}